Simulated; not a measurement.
{"formula": "Sr3Rh2P", "space_group": "R-3c", "property": "orbital make-up of the electronic states", "method": {"name": "r²SCAN, with Löwdin's projections of the states", "program": "our DFT code", "known_error": "In our tests on 61 crystals, our DFT code and VASP agreed within 0.05 eV on a centre and 1 point on a share nine times in ten, but another choice of orbitals often changes a share by 10 to 60% of itself, and typically moves a centre by 0.1 eV, or by 0.3 for an early metal's d and 0.7 for a metal's p."}, "notes": ["Our DFT code projects the states on free atoms' orbitals, made orthogonal by Löwdin's method, and our own script averages over energy, so counts and shares are approximate.", "A shell's centre is the mean energy of the middle 80% of its filled states, over all its element's atoms, and its marks are the means around their 10% and 90% points. Its count includes its share of the bonds, so a formally empty shell has one too.", "Energies are from the Fermi level, and states are counted down to −12 eV, or −17 for P 3p. A shell may have gaps between its marks, so its centre is a mean and needn't be a level. Weight in a distant band can pull a mark far out, and the centre too.", "Densities of states are of both spins, and are converged to about 5%, except beside narrow peaks and in dips. Those at the Fermi level are averaged over about 0.1 eV, so beside a steep edge they take in its tail.", "The rest of the states lies in shells that aren't named, such as most elements' outer s, or in no orbital, as between the atoms. Most metals' empty p shells aren't projected on, so their neighbours' counts and shares take in part of that weight.", "The empty d shell of Sr is projected on for the shares, and not for the counts.", "The d shell of Sr is wide enough to take in part of the neighbours' states, so its weight at the Fermi level can be too high."], "structure": {"cell": {"a": 8.872, "c": 14.131}, "sites": [["Sr", "18e", 0.327, 0, 0.25], ["Rh", "12c", 0, 0, 0.1576], ["P", "6b", 0, 0, 0]], "relaxed_in": "r²SCAN", "starting_structure": "a calculated one from the Open Quantum Materials Database"}, "values": {"filled_shells": {"Rh 4d": {"electrons_per_atom": 8.7, "centre_eV": -2.14, "lower_mark_eV": -3.9, "upper_mark_eV": -1.2}, "P 3p": {"electrons_per_atom": 4.1, "centre_eV": -3.47, "lower_mark_eV": -4.9, "upper_mark_eV": -0.7}}, "states_at_the_fermi_level_per_eV_per_atom": 0.5, "mean_states_per_eV_per_atom_in_ranges_from_the_fermi_level": {"−1.5 to 0 eV": 0.5, "−0.3 to 0 eV": 0.56, "0 to 0.3 eV": 0.46, "0 to 1.5 eV": 0.55}, "shares_at_the_fermi_level_percent": {"Rh 4d": 41, "Sr 4d": 24, "P 3p": 18, "the rest": 17}, "states_at_the_fermi_level_per_eV_per_atom_of_its_element": {"Sr 4d": 0.24, "Rh 4d": 0.61, "P 3p": 0.55}}, "ground_state": {"method": "r²SCAN", "program": "our DFT code", "energy_above_hull_meV_per_atom": 17, "magnetic_order": "none"}, "notes_on_the_results": {"notes": ["Within 1.5 eV of the Fermi level the density of states, per eV and atom and averaged over about 0.1 eV, is highest (1.28) at the lower end of that range. Within 1.5 eV of the Fermi level it is lowest (0.38) at +0.40 eV."]}, "run_times": {"this_property": ["Our DFT code, r²SCAN single point with density of states, 2 runs (12 atoms, 6×6×6 k-mesh, 10×10×10 k-mesh for the density of states): 15 to 23 s each on 16 vCPUs (AMD EPYC).", "Of these, the runs added for the analysis of the shells (methods run: r²SCAN) used 4.0 vCPU-minutes.", "Of these, the runs added for the analysis of the Fermi level (methods run: r²SCAN) used 6.1 vCPU-minutes.", "A calculation may also rest on runs that weren't added for it."]}}